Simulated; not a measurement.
{"formula": "Cu3Mg(OH)6Cl2", "space_group": "R-3m", "property": "band gap", "method": {"name": "HSE06, without phonons or spin–orbit coupling", "program": "dft", "known_error": "In our tests on nine magnetic oxides of copper, HSE06's gap was always wider than the measured one, by 1.4 eV on average."}, "notes": ["Whether the gap is direct is judged in the zone of the magnetic cell, which is twice as large as the crystal's primitive cell and folds its bands.", "Excitations within a partly filled d shell can absorb light far below this gap.", "The remaining notes are on the crystal's structure and ground state.", "r²SCAN can choose the wrong magnetic order, or give one to a crystal that really has none."], "caution": "The crystal's structure or ground state is in some doubt; see the notes after the results.", "structure": {"cell": {"a": 6.869, "c": 13.799}, "sites": [["Cu", "9d", 0.5, 0, 0.5], ["Mg", "3a", 0, 0, 0], ["O", "18h", 0.1261, 0.8739, 0.1054], ["H", "18h", 0.1312, 0.8688, 0.5876], ["Cl", "6c", 0, 0, 0.311]], "relaxed_in": "r²SCAN", "starting_structure": "a calculated one from the Open Quantum Materials Database"}, "values": {"band_gap_eV": 3.96, "gap_type": "direct", "least_direct_gap_eV": 3.96, "sizes_of_the_largest_moments_within_atomic_spheres_μB": {"Cu": 0.77}}, "ground_state": {"method": "r²SCAN", "program": "dft", "energy_above_hull_meV_per_atom": 0, "band_gap_eV": 1.46, "magnetic_order": "antiferromagnetic"}, "notes_on_the_results": {"notes": ["The remaining notes are on the crystal's structure and ground state.", "A non-collinear magnetic order, of which none was calculated, is likely to be lower.", "In its magnetic order, a distortion strains the crystal by up to 0.3% and shifts atoms by up to 0.02 Å, which is averaged out in the structure that is given."]}, "run_times": {"this_property": ["HSE06 single point with band energies (36 atoms, 24 k-points, bands at 4 k-points, spin-polarised): 3.3 min on 16 vCPUs (Intel Xeon)."]}}